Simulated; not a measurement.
{"formula": "C8H24F6N7NiP", "space_group": "P-1", "property": "magnetic ground state among collinear orders", "method": {"name": "r²SCAN+rVV10", "program": "dft", "known_error": "On insulators without a U in our tests, it told rightly whether a magnet has a net moment or is an antiferromagnet in 124 of 135, missed measured ordered moments by 0.4 μB on average, and gave an order to 9 of 22 that really have none. Its competing phases and elements may have used one too. Put on one zero, their energies agreed within 0.13 meV per atom in nine of ten, but about one magnetic run in fifty ended in another state."}, "notes": ["The moments are spins alone, and a site's is that within a sphere whose radius is about 0.4 of its atom's shortest bond.", "A label such as N3 counts that element's sites, in the structure's order.", "r²SCAN makes azides too stable beside N₂. So an azide can seem stable though the real one would release energy by giving off N₂.", "Without a U, the gap in r²SCAN+rVV10 of a compound with moments on an open d shell can be several times too narrow."], "caution": "Some of these results are doubtful; see the notes after them.", "structure": {"cell": {"a": 6.262, "b": 8.582, "c": 8.578, "alpha": 115.95, "beta": 91.28, "gamma": 109.91}, "sites": [["Ni", "1a", 0, 0, 0], ["C", "2i", 0.1098, 0.3744, 0.3381], ["C", "2i", 0.1371, 0.3829, 0.0626], ["C", "2i", 0.1651, 0.2784, 0.8741], ["C", "2i", 0.4436, 0.3586, 0.2165], ["P", "1f", 0.5, 0, 0.5], ["N", "1d", 0.5, 0, 0], ["N", "2i", 0.0232, 0.0757, 0.8008], ["N", "2i", 0.1915, 0.302, 0.1715], ["N", "2i", 0.298, 0.9407, 0.9579], ["H", "2i", 0.0437, 0.6334, 0.9379], ["H", "2i", 0.0781, 0.6734, 0.6908], ["H", "2i", 0.1405, 0.9521, 0.2517], ["H", "2i", 0.0892, 0.0005, 0.7012], ["H", "2i", 0.1156, 0.3357, 0.7941], ["H", "2i", 0.158, 0.3207, 0.4216], ["H", "2i", 0.1897, 0.5286, 0.4093], ["H", "2i", 0.2461, 0.534, 0.1226], ["H", "2i", 0.3449, 0.2953, 0.8692], ["H", "2i", 0.479, 0.2871, 0.2862], ["H", "2i", 0.5278, 0.5111, 0.3021], ["H", "2i", 0.4842, 0.6803, 0.9026], ["F", "2i", 0.2426, 0.8658, 0.4958], ["F", "2i", 0.4024, 0.1557, 0.5103], ["F", "2i", 0.4426, 0.9017, 0.2861]], "relaxed_in": "r²SCAN+rVV10", "starting_structure": "a measured one from the Crystallography Open Database"}, "values": {"magnetic_order": "antiferromagnetic", "kind_of_order_is_decided_in_this_method": true, "net_moment_μB_per_formula_unit": 0.0, "site_moments_μB": {"Ni": [1.59, -1.59], "N3": [0.05, -0.05]}, "list_of_orders": [{"order": "the ground state's order (spins opposed in all of the Ni–Ni pairs at 6.27 Å and half at 8.58 Å)", "energy_meV_per_magnetic_atom": -3.2}, {"order": "spins opposed in all of the Ni–Ni pairs at 6.27 Å and all at 8.58 Å", "energy_meV_per_magnetic_atom": -3.2}, {"order": "spins opposed in all of the Ni–Ni pairs at 6.27 Å and none at 8.58 Å", "energy_meV_per_magnetic_atom": -3.2}, {"order": "spins opposed in none of the Ni–Ni pairs at 6.27 Å and half at 8.58 Å", "energy_meV_per_magnetic_atom": 0.0}, {"order": "parallel spins", "energy_meV_per_magnetic_atom": 0}]}, "ground_state": {"method": "r²SCAN+rVV10", "program": "dft", "energy_above_hull_meV_per_atom": 186}, "notes_on_the_results": {"notes": ["By their coarse meshes of k-points, the list's energies can be several meV off.", "Its volume ends 10% smaller than in the measured structure from which it began. The calculation leaves out thermal and zero-point expansion.", "Spins are opposed in all of the Ni–Ni pairs at 6.26 Å and in half at 8.58 Å. The spins form alternating (1 0 −1) layers, 5.1 Å apart. With its spins parallel, the net moment is 2.00 μB per formula unit, which counts the spin outside the spheres too.", "This is the lowest state found from nine collinear starts. The list's distances and energies, per Ni, are from rougher runs with fewer k-points, on the structure relaxed from parallel spins. With the two compared states relaxed and with the full k-points, this state lies 3.8 meV per Ni below parallel spins. The list leaves out further states, from 0.0 up.", "Other spin states of Ni were relaxed from the one that is given, of a net 2 μB per Ni, with any net moment held. They kept its symmetry, so another distortion could lower them. The state without spin polarisation lies 965 meV per Ni higher."]}}